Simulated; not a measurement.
{"formula": "Ca2Ag5Zn4", "space_group": "Fmmm", "property": "relaxed structure and formation energy", "method": {"name": "r²SCAN", "program": "dft", "known_error": "On alloys and other crystals with few anions or none in our tests, it missed measured formation enthalpies by 0.05 eV per atom and volumes by 1.5% on average. Its competing phases and elements may have used any of our builds. Put on one zero, their energies agreed within 0.13 meV per atom in nine of ten, but about one magnetic run in fifty ended in another state."}, "notes": ["A learned potential took the relaxation's first steps, and DFT finished it. No distortion of lower symmetry was looked for, except any that an order of spins or orbitals brings, so the crystal may be unstable against one.", "The hull is built from a list of measured and predicted phases of these elements, in the same method. Most of those were relaxed by a learned potential and then loosely by DFT, which in a few left the potential's cell as it was.", "In our tests the cohesive energies of 22 transition metals missed by 0.4 eV per atom on average, and a compound carries its elements' errors in proportion.", "The states at the Fermi level are averaged over about 0.1 eV.", "A label such as Ag1 counts that element's sites, in the structure's order.", "The formation energy is relative to fcc Ca, fcc Ag and hcp Zn.", "Our list of phases has no other structure of this formula, so none was compared."], "values": {"formation_energy_eV_per_atom": -0.175, "energy_above_hull_meV_per_atom": 58, "cohesive_energy_eV_per_atom": 2.39, "band_gap_eV": 0.0, "states_at_fermi_level_per_eV_per_atom": 0.4, "unenhanced_sommerfeld_coefficient_mJ_per_K2_per_mol_of_atoms": 0.95, "density_g_per_cm3": 6.58, "volume_Å3_per_atom": 20.2, "magnetic_order": "none", "dimensions_of_bonding": 3, "is_polar": false, "nearest_neighbours_Å": {"Ag–Zn": 2.58, "Ca–Zn": 3.22}, "neighbours": {"Ca": "6 Zn (4 at 3.22 and 2 at 3.27 Å) and 10 Ag (4 at 3.34, 4 at 3.53 and 2 at 3.63 Å)", "Ag1": "4 Zn at 2.58 Å, 4 Ag at 2.75 Å and 4 Ca at 3.63 Å [distorted icosahedron]", "Ag2": "4 Zn at 2.75 Å, 4 Ag (2 at 2.75 and 2 at 2.88 Å) and 4 Ca at 3.53 Å [distorted icosahedron]", "Ag3": "4 Zn at 2.60 Å, 2 Ag at 2.88 Å and 4 Ca at 3.34 Å", "Zn": "5 Ag (1 at 2.58, 2 at 2.60 and 2 at 2.75 Å), 1 Zn at 2.84 Å and 3 Ca (2 at 3.22 and 1 at 3.27 Å)"}, "lowest_mixture_of_other_formulas": [{"formula": "CaAg2Zn3", "space_group": "P6/mmm", "share_of_atoms": 0.727, "formation_energy_eV_per_atom": -0.238, "structure_is_from": "Alexandria"}, {"formula": "Ca2Ag7", "space_group": "Cmcm", "share_of_atoms": 0.273, "formation_energy_eV_per_atom": -0.218, "structure_is_from": "the Materials Project"}], "energy_above_that_mixture_meV_per_atom": 58}, "structure": {"cell": {"a": 5.77, "b": 9.386, "c": 16.41}, "sites": [["Ca", "8i", 0, 0, 0.3654], ["Ag", "4a", 0, 0, 0], ["Ag", "8e", 0.25, 0.25, 0], ["Ag", "8f", 0.25, 0.25, 0.25], ["Zn", "16m", 0, 0.1512, 0.131]], "relaxed_in": "r²SCAN", "before_relaxation": {"source": "a calculated one from the Alexandria database", "space_group": "Fmmm", "cell": {"a": 5.833, "b": 9.56, "c": 16.549}, "sites": [["Ca", "8i", 0, 0, 0.3682], ["Ag", "4a", 0, 0, 0], ["Ag", "8e", 0.25, 0.25, 0], ["Ag", "8f", 0.25, 0.25, 0.25], ["Zn", "16m", 0, 0.1502, 0.1313]]}}, "notes_on_the_results": {"notes": ["No lower state came from starting with parallel spins."]}, "run_times": {"relaxation_and_ground_state": ["The learned potential PET-MAD, first guess at the structure, which DFT may not use (11 atoms): 9 s on 4 vCPUs (AMD EPYC).", "r²SCAN single point, 5 runs (11 atoms): from 10 s (189 k-points, light settings) to 34 s (189 k-points, spin-polarised, light settings) on 4 vCPUs, summing to 1.7 min.", "r²SCAN relaxation, 2 runs (11 atoms, 4 steps): 11 s (192 k-points) and 16 s (405 k-points) on 16 vCPUs (AMD EPYC).", "r²SCAN single point with band energies (11 atoms, 245 k-points, bands at 176 k-points): 12 s on 16 vCPUs (AMD EPYC).", "Together these used 18 vCPU-minutes."]}}